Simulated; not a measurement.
{"formula": "NaNO3", "space_group": "R-3c", "property": "electric field gradients and quadrupole couplings", "method": {"name": "r²SCAN", "program": "dft", "known_error": "In our tests on 74 crystals, 83 quadrupole couplings of various elements lay typically 10% from the measured ones, and within 25% four times in five, though small ones can be far off."}, "notes": ["The gradients are for atoms at rest. Vzz is the tensor's principal value of largest size. A coupling is the size of eQVzz/h, for the isotope's tabulated quadrupole moment Q (Stone, IAEA, INDC(NDS)-0833, 2021).", "The remaining notes are on the crystal's structure and ground state.", "The gap in r²SCAN is typically 20 to 30% too narrow, by our tests."], "caution": "Some of these results are doubtful; see the notes after them.", "structure": {"cell": {"a": 5.075, "c": 16.39}, "sites": [["Na", "6b", 0, 0, 0], ["N", "6a", 0, 0, 0.25], ["O", "18e", 0.2466, 0, 0.25]], "relaxed_in": "r²SCAN", "starting_structure": "a measured one from the Crystallography Open Database"}, "values": {"sites": {"Na": {"Vzz_1e21_V_per_m2": -0.165, "asymmetry": 0.0, "Vzz_axis": "along c", "isotope": "23Na", "quadrupole_coupling_size_MHz": 0.416, "highest_NQR_line_MHz": 0.208}, "N": {"Vzz_1e21_V_per_m2": -0.2, "asymmetry": 0.0, "isotope": "14N", "quadrupole_coupling_size_MHz": 0.099, "highest_NQR_line_MHz": 0.074}, "O": {"Vzz_1e21_V_per_m2": 21.8, "asymmetry": 0.85, "isotope": "17O", "quadrupole_coupling_size_MHz": 13.5, "highest_NQR_line_MHz": 3.66}}}, "measured": ["The measured quadrupole coupling of its O atoms is 12.5 MHz, for ¹⁷O, by NMR (quoted by Beerwerth et al., Applied Magnetic Resonance, 2020).", "The measured asymmetry of the field gradient of its O atoms is 0.8, by NMR (quoted by Beerwerth et al., Applied Magnetic Resonance, 2020)."], "ground_state": {"method": "r²SCAN", "program": "dft", "energy_above_hull_meV_per_atom": 0, "magnetic_order": "none"}, "notes_on_the_results": {"notes": ["Where the asymmetry is near 1, Vzz's sign and axis say little."]}, "run_times": {"this_property": ["r²SCAN single point with electric field gradients (10 atoms, 432 k-points): 4 s on 4 vCPUs (AMD EPYC)."]}}